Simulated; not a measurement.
{"material": "amorphous Zn₅₂Ga₄₈ oxide", "nominal_atomic_percent": {"Ga": 21.43, "O": 55.36, "Zn": 23.21}, "how_its_cells_were_made": "The learned potential PET-MAD-S 1.6 cooled 6 melts of about 103 atoms (starting temperature 2900 to 3300 K) at 63 to 72 K/ps, with its pressure corrected to DFT's, to 45% of their starting temperature, and then to 300 K in a few ps. VASP, in r²SCAN+rVV10 without spin, then relaxed each glass's atoms and volume at 0 K. Springs kept the hot anions from pairing. So fast a quench leaves more disorder than a real glass has, and the composition may really crystallise or unmix.", "cell": "Number 4 of 6. One cell's values scatter about the glass's.", "atoms_in_the_cell": {"Ga": 22, "O": 57, "Zn": 24}, "structure": {"method": "A learned potential's quench, last relaxed in r²SCAN+rVV10 by our DFT code.", "cubic_cell_side_angstrom": 10.673, "positions_angstrom": {"Ga": [[3.95, 1.22, 8.81], [0.9, 10.08, 5.47], [3.35, 5.74, 1.94], [2.77, 4.26, 4.68], [6.06, 6.43, 0.52], [7.08, 8.62, 5.56], [3.24, 1.05, 4.14], [8.6, 1.3, 6.32], [0.4, 9.44, 1.88], [1.17, 8.13, 8.31], [9.51, 7.68, 4.59], [1.39, 3.65, 0.17], [6.01, 0.38, 3.65], [9.21, 9.62, 10.07], [3.89, 1.44, 1.14], [3.61, 7.73, 9.51], [0.81, 4.78, 7.73], [8.24, 2.92, 3.91], [5.86, 5.07, 5.55], [3.24, 6.47, 6.74], [0.37, 2.71, 5.09], [0.75, 6.66, 0.63]], "O": [[2.67, 10.45, 5.31], [6.92, 5.07, 1.58], [9.36, 9.11, 1.15], [4.0, 4.65, 3.24], [9.9, 8.15, 9.03], [10.4, 3.31, 3.41], [0.48, 9.56, 7.24], [4.6, 2.97, 8.71], [0.45, 8.57, 4.56], [1.79, 7.34, 9.97], [6.22, 6.75, 4.75], [5.27, 2.55, 1.38], [6.81, 7.67, 1.7], [9.68, 6.03, 0.48], [8.63, 7.46, 6.2], [9.13, 3.13, 5.53], [1.64, 5.63, 4.19], [6.7, 4.96, 7.19], [6.83, 0.09, 2.0], [1.3, 3.81, 6.26], [4.35, 5.59, 0.37], [1.44, 6.52, 7.29], [1.85, 9.8, 0.86], [1.64, 5.14, 1.35], [2.2, 2.16, 0.86], [2.15, 1.21, 8.68], [10.32, 3.15, 0.35], [4.95, 1.69, 4.5], [0.74, 7.64, 2.18], [7.11, 2.26, 7.08], [7.71, 1.13, 4.41], [4.89, 0.32, 7.46], [10.58, 0.94, 5.56], [6.78, 4.12, 4.22], [10.3, 0.4, 9.94], [4.38, 0.4, 10.4], [5.63, 9.54, 4.65], [10.5, 0.28, 2.75], [4.78, 8.27, 0.11], [9.72, 4.97, 8.19], [1.86, 4.36, 9.24], [8.24, 8.88, 4.03], [7.08, 6.48, 9.66], [4.02, 4.9, 5.96], [9.23, 6.29, 3.38], [4.21, 6.33, 8.36], [3.41, 7.76, 5.48], [8.29, 2.63, 2.1], [5.98, 8.4, 7.12], [3.9, 0.2, 2.58], [8.0, 10.2, 6.72], [3.53, 7.51, 2.6], [2.19, 2.53, 4.25], [7.43, 9.96, 9.8], [7.64, 2.91, 10.11], [2.95, 8.79, 8.17], [9.65, 1.95, 7.77]], "Zn": [[4.8, 7.86, 4.03], [3.82, 4.6, 9.33], [8.48, 4.11, 7.03], [10.32, 2.01, 1.95], [6.53, 10.05, 8.12], [1.98, 7.5, 3.98], [0.53, 0.88, 7.81], [8.62, 10.48, 3.05], [3.99, 9.41, 6.54], [0.13, 5.15, 3.15], [9.3, 8.89, 7.29], [8.75, 7.36, 1.65], [5.56, 1.68, 6.25], [7.24, 6.06, 3.26], [3.55, 9.16, 1.44], [6.23, 6.72, 7.97], [1.55, 0.58, 10.39], [5.64, 3.87, 2.6], [6.39, 9.35, 0.68], [8.53, 4.2, 0.79], [6.48, 3.24, 8.64], [9.33, 2.12, 9.6], [8.98, 6.35, 9.3], [6.95, 1.76, 0.89]]}}, "density": {"method": "The volume that VASP's r²SCAN+rVV10 gave after the learned potential's quench.", "known_error": "It was 4% from the measured density (root mean square) in 45 oxide glasses and dense films.", "g_per_cm3": 5.48}, "thermal_conductivity": {"method": "Calculated by the harmonic theory of Allen and Feldman, in r²SCAN+rVV10 without spin, by our plane-wave PAW DFT code. That relaxed the cell's atoms again at its volume, to 0.003 eV/Å, and found its force constants by perturbation theory, at 500 eV and Γ. They were interpolated to 4×4×4 wavevectors, with the long-ranged forces of the Born charges. A mode's diffusivity sums its couplings to the others by the heat flux, and we gave that sum's delta function a Gaussian's standard deviation of 0.96 meV, which is four spacings of the lower half of the modes. The modes have Bose–Einstein statistics, and the structure is frozen at every temperature. Anharmonicity, the long free paths of sound waves, any electrons' heat and a film's interfaces are left out.", "known_error": "It usually reads low, and it failed its check on films. For about 55 bulk oxide glasses at room temperature, it gave a median 0.8 of the measured value, and 0.65 to 1.1 for eight in ten. About a quarter of those were measured as diffusivities, which we multiplied by our own heat capacities. For 19 oxide and nitride films the median was 0.8 too, but that range was 0.5 to 1.6, and it predicted the changes between one laboratory's films no better than assuming none. In–Zn and In–Ga–Zn oxides read 0.45 to 0.75, and no oxide of Hf or Zr could be checked. Other temperatures are nearly unchecked, and the cold values can be much lower still, as Si₃N₄'s was at 100 K.", "at_300_k_w_per_m_k": 0.836, "along_x_y_and_z_at_300_k_w_per_m_k": [0.906, 0.776, 0.828], "by_temperature_w_per_m_k": {"100 K": 0.511, "150 K": 0.649, "200 K": 0.737, "250 K": 0.796, "300 K": 0.836, "400 K": 0.886, "500 K": 0.913, "600 K": 0.929}}, "dielectric_response": {"method": "Perturbation theory in r²SCAN+rVV10 by our DFT code, on a shifted 2×2×2 mesh, with the ions' part from the harmonic modes at Γ. One soft mode can dominate that part in a cell.", "known_error": "These weren't themselves checked against measurements. In 356 oxide cells both constants were a median 2% above those of a method in VASP, whose static constant erred by about 25% against measured oxides. That one was 1.6 to 1.8 times too high for five of nine films with much La or Zr, and only 0.4 to 0.6 of the four highest measured constants, those of Nb₂O₅, SrTa₂O₆, LaLuO₃ and a bismuth borate.", "electronic_dielectric_constant": 3.89, "static_dielectric_constant": 14.7, "mean_born_charges_e": {"Ga": 2.9, "O": -2.01, "Zn": 2.13}}, "run_times": ["r²SCAN+rVV10 relaxation, perturbation theory with a field and Allen–Feldman sums in our DFT code (103 atoms): 648 s on 16 vCPUs (AMD EPYC)."]}